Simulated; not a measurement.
{"formula": "C12H14I2N2O8", "space_group": "P-1", "property": "orbital make-up of the electronic states", "method": {"name": "r²SCAN+rVV10, with Löwdin's projections of the states", "program": "our DFT code", "known_error": "In our tests on 61 crystals, our DFT code and VASP agreed within 0.05 eV on a centre and 1 point on a share nine times in ten, but another choice of orbitals often changes a share by 10 to 60% of itself, and typically moves a centre by 0.1 eV, or by 0.3 for an early metal's d and 0.7 for a metal's p."}, "notes": ["Our DFT code projects the states on free atoms' orbitals, made orthogonal by Löwdin's method, and our own script averages over energy, so counts and shares are approximate.", "A shell's centre is the mean energy of the middle 80% of its filled states, over all its element's atoms, and its marks are the means around their 10% and 90% points. Its count includes its share of the bonds, so a formally empty shell has one too.", "Energies are from the valence-band top, and states are counted down to −12 eV. A shell may have gaps between its marks, so its centre is a mean and needn't be a level. Weight in a distant band can pull a mark far out, and the centre too.", "The shares of the highest filled and the lowest empty state are means over any states that are degenerate with them. Those within 0.3 eV can differ, since a flatter band nearby can outweigh that state.", "The rest of the states lies in shells that aren't named, such as most elements' outer s, or in no orbital, as between the atoms.", "These states are calculated without spin–orbit coupling, which would split I 5p.", "The remaining notes are on the crystal's structure and ground state.", "In a crystal of molecules, the gap in r²SCAN+rVV10 was typically 35 to 45% narrower than by G₀W₀ in our tests."], "caution": "Some of these results are doubtful; see the notes after them.", "structure": {"cell": {"a": 6.217, "b": 6.847, "c": 9.927, "alpha": 100.7, "beta": 94.93, "gamma": 97.18}, "sites": [["C", "2i", 0.0603, 0.257, 0.0519], ["C", "2i", 0.048, 0.6089, 0.5303], ["C", "2i", 0.1323, 0.6765, 0.9105], ["C", "2i", 0.1804, 0.2787, 0.2908], ["C", "2i", 0.1627, 0.6346, 0.7732], ["C", "2i", 0.2178, 0.2353, 0.1541], ["H", "2i", 0.0272, 0.2889, 0.5246], ["H", "2i", 0.0885, 0.2239, 0.9444], ["H", "2i", 0.2234, 0.633, 0.5264], ["H", "2i", 0.26, 0.6569, 0.9861], ["H", "2i", 0.2955, 0.2653, 0.3757], ["H", "2i", 0.3061, 0.58, 0.7349], ["H", "2i", 0.3696, 0.1838, 0.1281], ["O", "2i", 0.1834, 0.7888, 0.2731], ["O", "2i", 0.406, 0.9428, 0.6348], ["O", "2i", 0.4354, 0.2721, 0.8681], ["O", "2i", 0.4495, 0.3587, 0.5964], ["N", "2i", 0.0085, 0.6581, 0.676], ["I", "2i", 0.4722, 0.8061, 0.2951]], "relaxed_in": "r²SCAN+rVV10", "starting_structure": "a measured one from the Crystallography Open Database"}, "values": {"filled_shells": {"C 2p": {"electrons_per_atom": 2.9, "centre_eV": -4.09, "lower_mark_eV": -8.8, "upper_mark_eV": -0.6}, "H 1s": {"electrons_per_atom": 0.7, "centre_eV": -4.82, "lower_mark_eV": -9.2, "upper_mark_eV": -2.4}, "O 2p": {"electrons_per_atom": 4.9, "centre_eV": -1.38, "lower_mark_eV": -4.7, "upper_mark_eV": -0.2}, "N 2p": {"electrons_per_atom": 3.1, "centre_eV": -5.73, "lower_mark_eV": -10.7, "upper_mark_eV": -1.3}, "I 5p": {"electrons_per_atom": 1.6, "centre_eV": -4.41, "lower_mark_eV": -4.9, "upper_mark_eV": -3.1}}, "shares_within_0.3_eV_of_the_valence_band_top_percent": {"O 2p": 73, "C 2p": 24, "the rest": 2}, "shares_within_0.3_eV_of_the_conduction_band_bottom_percent": {"O 2p": 46, "C 2p": 11, "N 2p": 3, "H 1s": 3, "the rest": 38}, "shares_of_the_highest_filled_state_percent": {"C 2p": 50, "O 2p": 48, "the rest": 1}, "shares_of_the_lowest_empty_state_percent": {"O 2p": 32, "C 2p": 28, "N 2p": 7, "H 1s": 3, "the rest": 29}}, "ground_state": {"method": "r²SCAN+rVV10", "program": "our DFT code", "energy_above_hull_meV_per_atom": 579, "magnetic_order": "none"}, "notes_on_the_results": {"notes": ["What a shell has below the lowest energy that is counted, as in the 2s bands of N, O and F, is left out, so its count can be short. That limit may run through a band here, so the marks and centres of N 2p may depend on it.", "The remaining notes are on the crystal's structure and ground state.", "Its volume ends 7% smaller than in the measured structure from which it began. The calculation leaves out thermal and zero-point expansion."]}, "run_times": {"this_property": ["Our DFT code, r²SCAN+rVV10 single point with density of states (38 atoms, 48 k-points, 486-point k-mesh for the density of states): 65 s on 16 vCPUs (AMD EPYC)."]}}